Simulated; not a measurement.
{"formula": "RbRhIO6", "space_group": "P312", "property": "electric field gradients and quadrupole couplings", "method": {"name": "r²SCAN", "program": "dft", "known_error": "In our tests on 74 crystals, none a known magnet or with a U, 83 quadrupole couplings lay typically 10% from the measured ones, but small ones can be far off, and in four salts with nearly degenerate d orbitals Fe's Mössbauer splittings were mostly 1.6 to 3 times too large."}, "notes": ["The gradients are for atoms at rest. Vzz is the tensor's principal value of largest size. A coupling is the size of eQVzz/h, for the isotope's tabulated quadrupole moment Q (Stone, IAEA, INDC(NDS)-0833, 2021).", "Spin–orbit coupling is left out, which can move the gradients at and beside I. In our tests it moved some heavy elements' by next to nothing, and Bi's in Bi₂Se₃ by over half.", "The remaining notes are on the crystal's structure and ground state.", "The magnetic orders were compared without spin–orbit coupling, which is strong on Rh, and can change which is lowest.", "r²SCAN can choose the wrong magnetic order, or give one to a crystal that really has none."], "caution": "Some of these results are doubtful; see the notes after them.", "structure": {"cell": {"a": 5.174, "c": 6.39}, "sites": [["Rb", "1a", 0, 0, 0], ["Rh", "1d", "1/3", "2/3", 0.5], ["I", "1f", "2/3", "1/3", 0.5], ["O", "6l", 0.3831, 0.0116, 0.6689]], "relaxed_in": "r²SCAN", "starting_structure": "a calculated one from the Open Quantum Materials Database"}, "values": {"sites": {"Rb": {"Vzz_1e21_V_per_m2": -7.0, "asymmetry": 0.09, "isotope": "87Rb", "quadrupole_coupling_size_MHz": 22.6, "highest_NQR_line_MHz": 11.3}, "Rh": {"Vzz_1e21_V_per_m2": -16.7, "asymmetry": 0.35}, "I": {"Vzz_1e21_V_per_m2": 9.47, "asymmetry": 0.09, "Vzz_axis": "at 69° to its shortest bond (to O)", "isotope": "127I", "quadrupole_coupling_size_MHz": 158, "highest_NQR_line_MHz": 47.2}, "O": {"Vzz_1e21_V_per_m2": -13.5, "asymmetry": 0.95, "isotope": "17O", "quadrupole_coupling_size_MHz": 8.33, "highest_NQR_line_MHz": 2.22}}}, "ground_state": {"method": "r²SCAN", "program": "dft", "energy_above_hull_meV_per_atom": 52, "magnetic_order": "ferromagnetic", "kind_of_order_is_decided_in_this_method": false}, "notes_on_the_results": {"notes": ["By Löwdin's projections, I's p orbital along the axis of Vzz holds 0.83 electrons, and the two across it 0.84 each on average. These counts move charge from anions to cations, so they compare only between sites with like neighbours, and to about 0.03 electron. In our tests an imbalance of under 0.2 electron followed the gradient poorly.", "The gradients are those of the magnetic state, whose order, uneven filling of the orbitals or slight distortion can give a site a gradient or an asymmetry that the structure's symmetry forbids. Where it makes a site's atoms differ, the largest is given. Vzz runs from −13.5 to +10.3 at O. An NQR line leaves out the hyperfine field of that order, which would split it.", "Where the asymmetry is near 1, Vzz's sign and axis say little.", "The remaining notes are on the crystal's structure and ground state.", "The magnetic order is undecided, since the lowest states are too close to rank with confidence.", "A distortion to a lower symmetry strains the crystal by up to 1.7% and shifts atoms by up to 0.06 Å, which is averaged out in the structure that is given.", "Without a U, the gap in r²SCAN of a compound with moments on an open d shell can be several times too narrow."]}, "run_times": {"this_property": ["r²SCAN single point with electric field gradients (9 atoms, 240 k-points, spin-polarised): 31 s on 16 vCPUs (Intel Xeon).", "r²SCAN single point (9 atoms, 240 k-points, spin-polarised): 21 s on 16 vCPUs (Intel Xeon).", "Together these used 14 vCPU-minutes."]}}